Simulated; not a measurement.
{"formula": "Tl3U2NpSe6", "space_group": "C2/m", "property": "Bader charges", "method": {"name": "r²SCAN+rVV10, with Bader's analysis of the density", "program": "our DFT code", "known_error": "In our tests on over 100 crystals, our DFT code's and VASP's mean charges of an element differed by 0.01 e in the median, and by about 0.3 e at most, in perchlorates, where our DFT code's match a calculation with all the electrons."}, "notes": ["A Bader charge is not an oxidation state: in a salt it's usually smaller, and in an alloy it also counts how the atoms share the space.", "Our own script averages the atoms' charges, and gives any maximum of the density on a bond between two like atoms of a non-metal or metalloid to those atoms.", "The values leave out spin–orbit coupling.", "The remaining notes are on the crystal's structure and ground state.", "A partly filled 5f shell has several states in r²SCAN, and a calculation can end in one that is up to 0.1 eV per atom above the lowest, with another gap and another ranking of the magnetic orders.", "The ground state's moments on uranium and neptunium are the spins alone, without the orbital moments that spin–orbit coupling brings. The real moments on uranium and neptunium, and their order, may be quite different, or they may vanish.", "r²SCAN puts the filled 5f levels of uranium and neptunium too high and the empty ones too low, so the real gap may be much wider than r²SCAN's.", "The ground state's two gaps alone don't show whether spin–orbit coupling has inverted the bands.", "With spin–orbit coupling a gap in r²SCAN+rVV10 is usually too narrow, unless the bands are inverted, so it needn't be nearer the real one than the gap without.", "r²SCAN+rVV10 can choose the wrong magnetic order, or give one to a crystal that really has none."], "caution": "The crystal's structure or ground state is in some doubt; see the notes after the results.", "structure": {"cell": {"a": 7.342, "b": 12.738, "c": 8.088, "beta": 107.65}, "sites": [["Tl", "2a", 0, 0, 0], ["Tl", "4g", 0, 0.3337, 0], ["U", "4h", 0, 0.1667, 0.5], ["Np", "2d", 0, 0.5, 0.5], ["Se", "4i", 0.2362, 0, 0.7118], ["Se", "8j", 0.2374, 0.3331, 0.7114]], "relaxed_in": "r²SCAN+rVV10", "starting_structure": "a calculated one from the Alexandria database"}, "values": {"mean_charges_e": {"Tl": 0.55, "U": 1.81, "Np": 1.74, "Se": -1.17}, "mean_basin_volumes_Å3": {"Tl": 31.2, "U": 22.6, "Np": 22.4, "Se": 33.2}}, "ground_state": {"method": "r²SCAN+rVV10", "program": "our DFT code", "energy_above_hull_meV_per_atom": 5, "magnetic_order": "ferromagnetic", "kind_of_order_is_decided_in_this_method": false}, "notes_on_the_results": {"notes": ["The remaining notes are on the crystal's structure and ground state.", "The magnetic order is undecided, since an order that lay near or below parallel spins in rougher runs has no final run on this structure.", "The gap depends on the magnetic order: on the k-points of the final runs in r²SCAN+rVV10, an order with opposed spins at +16.3 meV per U or Np atom has a gap about 0.4 eV wider than the given order's."]}, "run_times": {"this_property": ["Our DFT code, r²SCAN+rVV10 single point with Bader charges, with its SCF unconverged (24 atoms, 72 k-points, spin-polarised): 36 min on 16 vCPUs (Intel Xeon).", "Our DFT code, r²SCAN+rVV10 single point with Bader charges (24 atoms, 72 k-points, spin-polarised): 55 min on 32 vCPUs (Intel Xeon).", "Together these used 39 vCPU-hours."]}}